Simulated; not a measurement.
{"formula": "MgTiRhZn", "space_group": "P4mm", "property": "orbital make-up of the electronic states", "method": {"name": "r²SCAN, with Löwdin's projections of the states", "program": "our DFT code", "known_error": "In our tests on 61 crystals, our DFT code and VASP agreed within 0.05 eV on a centre and 1 point on a share nine times in ten, but another choice of orbitals often changes a share by 10 to 60% of itself, and typically moves a centre by 0.1 eV, or by 0.3 for an early metal's d and 0.7 for a metal's p."}, "notes": ["Our DFT code projects the states on free atoms' orbitals, made orthogonal by Löwdin's method, and our own script averages over energy, so counts and shares are approximate.", "A shell's centre is the mean energy of the middle 80% of its filled states, over all its element's atoms, and its marks are the means around their 10% and 90% points. Its count includes its share of the bonds, so a formally empty shell has one too.", "In our tests against measurement (in arXiv:1505.05245 and arXiv:2007.11150), r²SCAN put the d states of Zn and Cd 1.6 to 3.2 eV too high.", "Energies are from the Fermi level, and states are counted down to −12 eV, or −17 for Ti 3d and Zn 3d. A shell may have gaps between its marks, so its centre is a mean and needn't be a level. Weight in a distant band can pull a mark far out, and the centre too.", "Densities of states are of both spins, and are converged to about 5%, except beside narrow peaks and in dips. Those at the Fermi level are averaged over about 0.1 eV, so beside a steep edge they take in its tail.", "The rest of the states lies in shells that aren't named, such as most elements' outer s, or in no orbital, as between the atoms. Most metals' empty p shells aren't projected on, so their neighbours' counts and shares take in part of that weight."], "structure": {"cell": {"a": 3.119, "c": 6.469}, "sites": [["Mg", "1a", 0, 0, 0], ["Ti", "1a", 0, 0, 0.4773], ["Rh", "1b", 0.5, 0.5, 0.2772], ["Zn", "1b", 0.5, 0.5, 0.7265]], "relaxed_in": "r²SCAN", "starting_structure": "a calculated one from the Alexandria database"}, "values": {"filled_shells": {"Ti 3d": {"electrons_per_atom": 3.0, "centre_eV": -2.16, "lower_mark_eV": -4.6, "upper_mark_eV": -0.2}, "Rh 4d": {"electrons_per_atom": 8.5, "centre_eV": -3.07, "lower_mark_eV": -4.3, "upper_mark_eV": -1.6}, "Zn 3d": {"electrons_per_atom": 10.0, "centre_eV": -7.39, "lower_mark_eV": -7.6, "upper_mark_eV": -7.2}}, "states_at_the_fermi_level_per_eV_per_atom": 0.54, "mean_states_per_eV_per_atom_in_ranges_from_the_fermi_level": {"−1.5 to 0 eV": 0.52, "−0.3 to 0 eV": 0.54, "0 to 0.3 eV": 0.56, "0 to 1.5 eV": 0.71}, "shares_at_the_fermi_level_percent": {"Ti 3d": 63, "Rh 4d": 12, "Zn 3d": 1, "the rest": 25}, "states_at_the_fermi_level_per_eV_per_atom_of_its_element": {"Ti 3d": 1.36, "Rh 4d": 0.26, "Zn 3d": 0.02}}, "ground_state": {"method": "r²SCAN", "program": "our DFT code", "energy_above_hull_meV_per_atom": 26, "magnetic_order": "none"}, "notes_on_the_results": {"notes": ["Within 1.5 eV of the Fermi level the density of states, per eV and atom and averaged over about 0.1 eV, is highest (1.62) at +1.30 eV. It stays above half of that from +1.02 to +1.48 eV. Within 1.5 eV of the Fermi level it is lowest (0.28) at +0.60 eV."]}, "run_times": {"this_property": ["Our DFT code, r²SCAN single point with density of states (4 atoms, 726 k-points, 4,410-point k-mesh for the density of states): 32 s on 4 vCPUs (AMD EPYC)."]}}